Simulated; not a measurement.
{"formula": "Sr2SnGeTe4", "space_group": "P2/m", "property": "band gap", "method": {"name": "HSE06, without phonons or spin–orbit coupling, but for the values that name the coupling", "program": "dft", "known_error": "In our tests on 150 semiconductors to which it gave 1 to 4 eV, HSE06 missed the measured gap by 0.3 eV on average, and was up to about 1 eV too narrow in ionic ones."}, "notes": ["The change that spin–orbit coupling makes to the gap is from HSE06 made self-consistent with it.", "In our tests on 16 gaps under 4 eV, HSE06 with the coupling was 0.2 eV narrower than measured on average, and it can be 1 eV narrower in an ionic crystal.", "Coordinates of k are in the reciprocal axes of the conventional cell."], "values": {"band_gap_eV": 1.69, "gap_type": "direct", "valence_top_at": "zone-boundary point k = (0, 0, 0.5)", "conduction_bottom_at": "zone-boundary point k = (0, 0, 0.5)", "least_direct_gap_eV": 1.69, "band_gap_with_spin_orbit_eV": 1.55, "least_direct_gap_with_spin_orbit_eV": 1.55}, "structure": {"cell": {"a": 7.858, "b": 4.532, "c": 7.94, "beta": 109.21}, "sites": [["Sr", "1a", 0, 0, 0], ["Sr", "1e", 0.5, 0.5, 0], ["Sn", "1f", 0, 0.5, 0.5], ["Ge", "1g", 0.5, 0, 0.5], ["Te", "2m", 0.2525, 0, 0.7331], ["Te", "2n", 0.2655, 0.5, 0.2727]], "relaxed_in": "r²SCAN+rVV10", "starting_structure": "a calculated one from the Alexandria database"}, "ground_state": {"method": "r²SCAN+rVV10", "program": "dft", "energy_above_hull_meV_per_atom": 102, "band_gap_eV": 1.42, "band_gap_with_spin_orbit_eV": 1.29, "magnetic_order": "none"}, "run_times": {"this_property": ["HSE06 single point with band energies, 2 runs (8 atoms): 10 s (18 k-points, bands at 1 k-point) and 20 s (54 k-points, bands at 7 k-points) on 16 vCPUs (AMD EPYC).", "HSE06+SOC single point with band energies (8 atoms, 18 k-points, bands at 1 k-point): 51 s on 16 vCPUs (AMD EPYC).", "Together these used 22 vCPU-minutes."]}}